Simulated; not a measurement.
{"formula": "CsNpSe2F", "space_group": "P2_1/m", "property": "orbital make-up of the electronic states", "method": {"name": "r²SCAN+rVV10, with Löwdin's projections of the states", "program": "our DFT code", "known_error": "In our tests on 61 crystals, our DFT code and VASP agreed within 0.05 eV on a centre and 1 point on a share nine times in ten, but another choice of orbitals often changes a share by 10 to 60% of itself, and typically moves a centre by 0.1 eV, or by 0.3 for an early metal's d and 0.7 for a metal's p."}, "notes": ["Our DFT code projects the states on free atoms' orbitals, made orthogonal by Löwdin's method, and our own script averages over energy, so counts and shares are approximate.", "A shell's centre is the mean energy of the middle 80% of its filled states, over all its element's atoms, and its marks are the means around their 10% and 90% points. Its count includes its share of the bonds, so a formally empty shell has one too.", "What a shell has below the lowest energy that is counted, as in the 2s bands of N, O and F, is left out, so its count can be short.", "Energies are from the valence-band top, and states are counted down to −12 eV, or −17 for Cs 5p. A shell may have gaps between its marks, so its centre is a mean and needn't be a level. Weight in a distant band can pull a mark far out, and the centre too.", "In reality the 5f states of Np are much changed by spin–orbit coupling and by correlation, which are left out, so their figures are only a rough guide.", "The shares of the highest filled and the lowest empty state are means over any states that are degenerate with them. Those within 0.3 eV can differ, since a flatter band nearby can outweigh that state.", "The rest of the states lies in shells that aren't named, such as most elements' outer s, or in no orbital, as between the atoms. Most metals' empty p shells aren't projected on, so their neighbours' counts and shares take in part of that weight.", "The empty d shell of Cs isn't projected on, so the other atoms' shares take in part of that weight.", "The d shell of Np is wide enough to take in part of the neighbours' states, so its weight in the filled states can be too high.", "These states are calculated without spin–orbit coupling, which would split Cs 5p and Se 4p.", "The remaining notes are on the crystal's structure and ground state.", "A partly filled 5f shell has several states in r²SCAN, and a calculation can end in one that is up to 0.1 eV per atom above the lowest, with another gap and another ranking of the magnetic orders.", "The ground state's moments on neptunium are the spins alone, without the orbital moments that spin–orbit coupling brings. The real moments on neptunium, and their order, may be quite different, or they may vanish.", "r²SCAN puts the filled 5f levels of neptunium too high and the empty ones too low, so the real gap may be much wider than r²SCAN's.", "With spin–orbit coupling a gap in r²SCAN+rVV10 is usually too narrow, so it needn't be nearer the real one than the gap without.", "r²SCAN+rVV10 can choose the wrong magnetic order, or give one to a crystal that really has none."], "caution": "The crystal's structure or ground state is in some doubt; see the notes after the results.", "structure": {"cell": {"a": 8.088, "b": 4.225, "c": 9.607, "beta": 105.44}, "sites": [["Cs", "2e", 0.2018, 0.25, 0.3199], ["Np", "2e", 0.3182, 0.25, 0.8355], ["Se", "2e", 0.673, 0.25, 0.3538], ["Se", "2e", 0.6846, 0.25, 0.9615], ["F", "2e", 0.0475, 0.25, 0.7769]], "relaxed_in": "r²SCAN+rVV10", "starting_structure": "a calculated one from the Alexandria database"}, "values": {"filled_shells": {"Cs 5p": {"electrons_per_atom": 6.0, "centre_eV": -7.75, "lower_mark_eV": -8.0, "upper_mark_eV": -7.0}, "Np 6d": {"electrons_per_atom": 2.0, "centre_eV": -3.37, "lower_mark_eV": -10.7, "upper_mark_eV": -1.2}, "Np 5f": {"electrons_per_atom": 3.9, "centre_eV": -0.85, "lower_mark_eV": -2.3, "upper_mark_eV": -0.3}, "Se 4p": {"electrons_per_atom": 4.6, "centre_eV": -1.6, "lower_mark_eV": -2.8, "upper_mark_eV": -0.7}, "F 2p": {"electrons_per_atom": 5.5, "centre_eV": -5.09, "lower_mark_eV": -5.7, "upper_mark_eV": -4.8}}, "shares_within_0.3_eV_of_the_valence_band_top_percent": {"Np 5f": 49, "Se 4p": 45, "Np 6d": 3, "F 2p": 1, "the rest": 2}, "shares_within_0.3_eV_of_the_conduction_band_bottom_percent": {"Np 5f": 86, "Se 4p": 6, "Np 6d": 5, "F 2p": 1, "the rest": 2}, "shares_of_the_highest_filled_state_percent": {"Se 4p": 51, "Np 5f": 45, "Np 6d": 2, "the rest": 2}, "shares_of_the_lowest_empty_state_percent": {"Np 5f": 92, "Se 4p": 3, "Np 6d": 3, "F 2p": 1, "the rest": 2}}, "ground_state": {"method": "r²SCAN+rVV10", "program": "our DFT code", "energy_above_hull_meV_per_atom": 12, "magnetic_order": "antiferromagnetic", "kind_of_order_is_decided_in_this_method": false}, "notes_on_the_results": {"notes": ["The highest energy at which Cs 5p holds most of the states is −7.48 eV, and the next band begins 2.00 eV above that.", "The remaining notes are on the crystal's structure and ground state.", "The magnetic order is undecided, since the lowest states are too close to rank with confidence."]}, "run_times": {"this_property": ["Our DFT code, r²SCAN+rVV10 single point with density of states (10 atoms, 72 k-points, 546-point k-mesh for the density of states, spin-polarised): 1.9 min on 16 vCPUs (AMD EPYC)."]}}